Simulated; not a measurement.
{"formula": "Y6Cu5Ga", "space_group": "Cmmm", "property": "electric field gradients and quadrupole couplings", "method": {"name": "r²SCAN", "program": "dft", "known_error": "In our tests on 74 crystals, 83 quadrupole couplings of various elements lay typically 10% from the measured ones, and within 25% four times in five, though small ones can be far off."}, "notes": ["The gradients are for atoms at rest. Vzz is the tensor's principal value of largest size. A coupling is the size of eQVzz/h, for the isotope's tabulated quadrupole moment Q (Stone, IAEA, INDC(NDS)-0833, 2021). A site's number counts its element's sites in the structure's order."], "caution": "Some of these results are doubtful; see the notes after them.", "structure": {"cell": {"a": 4.909, "b": 14.771, "c": 7.001}, "sites": [["Y", "4k", 0, 0, 0.2442], ["Y", "8n", 0, 0.3313, 0.2479], ["Cu", "2b", 0.5, 0, 0], ["Cu", "4i", 0, 0.1668, 0], ["Cu", "4j", 0, 0.1628, 0.5], ["Ga", "2c", 0.5, 0, 0.5]], "relaxed_in": "r²SCAN", "starting_structure": "a calculated one from the Alexandria database"}, "values": {"sites": {"Y1": {"Vzz_1e21_V_per_m2": 0.16, "asymmetry": 0.21}, "Y2": {"Vzz_1e21_V_per_m2": -1.19, "asymmetry": 0.34}, "Cu1": {"Vzz_1e21_V_per_m2": -1.01, "asymmetry": 0.99, "isotope": "63Cu", "quadrupole_coupling_size_MHz": 5.35, "highest_NQR_line_MHz": 3.08}, "Cu2": {"Vzz_1e21_V_per_m2": -0.5, "asymmetry": 0.06, "Vzz_axis": "along a", "isotope": "63Cu", "quadrupole_coupling_size_MHz": 2.67, "highest_NQR_line_MHz": 1.34}, "Cu3": {"Vzz_1e21_V_per_m2": -0.49, "asymmetry": 0.2, "Vzz_axis": "along c", "isotope": "63Cu", "quadrupole_coupling_size_MHz": 2.58, "highest_NQR_line_MHz": 1.3}, "Ga": {"Vzz_1e21_V_per_m2": -1.4, "asymmetry": 0.47, "isotope": "69Ga", "quadrupole_coupling_size_MHz": 5.81, "highest_NQR_line_MHz": 3.01}}}, "ground_state": {"method": "r²SCAN", "program": "dft", "energy_above_hull_meV_per_atom": 32, "magnetic_order": "none"}, "notes_on_the_results": {"notes": ["At Cu2, a coarser mesh of k-points changes the gradient by 14%.", "At Cu3, a coarser mesh of k-points changes the gradient by 19%.", "By Löwdin's projections, Cu1's d orbitals hold 9.71 electrons, and dxy + dx²−y² − (dxz + dyz)/2 − dz² is +0.01, with z along the axis of Vzz; Cu2's d orbitals hold 9.69 electrons, and dxy + dx²−y² − (dxz + dyz)/2 − dz² is 0.00, with z along the axis of Vzz; Cu3's d orbitals hold 9.71 electrons, and dxy + dx²−y² − (dxz + dyz)/2 − dz² is 0.00, with z along the axis of Vzz. These counts move charge from anions to cations, so they compare only between sites with like neighbours, and to about 0.03 electron. A positive imbalance makes Vzz more positive, but uneven p orbitals, which aren't counted, often outweigh it.", "At Y1, Y2 and Ga, a coarser mesh of k-points may change the gradient by up to a quarter, or by 0.04 × 10²¹ V/m² where it is small.", "Where the asymmetry is near 1, Vzz's sign and axis say little."]}, "run_times": {"this_property": ["r²SCAN single point with electric field gradients, 2 runs (12 atoms): 14 s (360 k-points) and 25 s (756 k-points) on 16 vCPUs (AMD EPYC).", "r²SCAN single point (12 atoms, 360 k-points): 17 s on 16 vCPUs (AMD EPYC).", "Together these used 15 vCPU-minutes."]}}